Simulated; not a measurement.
{"formula": "Sr2YZrO6", "space_group": "P2_1/c", "property": "electric field gradients and quadrupole couplings", "method": {"name": "r²SCAN", "program": "dft", "known_error": "In our tests on 74 crystals, none a known magnet or with a U, 83 quadrupole couplings lay typically 10% from the measured ones, but small ones can be far off, and in four salts with nearly degenerate d orbitals Fe's Mössbauer splittings were mostly 1.6 to 3 times too large."}, "notes": ["The gradients are for atoms at rest. Vzz is the tensor's principal value of largest size. A coupling is the size of eQVzz/h, for the isotope's tabulated quadrupole moment Q (Stone, IAEA, INDC(NDS)-0833, 2021). A site's number counts its element's sites in the structure's order.", "The gradients are those of the magnetic state, whose order, uneven filling of the orbitals or slight distortion can give a site a gradient or an asymmetry that the structure's symmetry forbids. Where it makes a site's atoms differ, the largest is given. An NQR line leaves out the hyperfine field of that order, which would split it.", "The remaining notes are on the crystal's structure and ground state.", "r²SCAN can give a metal moments that are too large, or that the real one lacks, and can choose the wrong order."], "caution": "Some of these results are doubtful; see the notes after them.", "structure": {"cell": {"a": 5.877, "b": 6.015, "c": 10.232, "beta": 125.09}, "sites": [["Sr", "4e", 0.2622, 0.0441, 0.7482], ["Y", "2a", 0, 0, 0], ["Zr", "2d", 0.5, 0, 0.5], ["O", "4e", 0.1642, 0.0343, 0.2593], ["O", "4e", 0.2645, 0.7012, 0.0482], ["O", "4e", 0.3548, 0.2195, 0.0534]], "relaxed_in": "r²SCAN", "starting_structure": "a calculated one from the Alexandria database"}, "values": {"sites": {"Sr": {"Vzz_1e21_V_per_m2": -4.19, "asymmetry": 0.15, "isotope": "87Sr", "quadrupole_coupling_size_MHz": 30.9, "highest_NQR_line_MHz": 5.14}, "Y": {"Vzz_1e21_V_per_m2": 2.87, "asymmetry": 0.67}, "Zr": {"Vzz_1e21_V_per_m2": 1.88, "asymmetry": 0.19, "isotope": "91Zr", "quadrupole_coupling_size_MHz": 8.0, "highest_NQR_line_MHz": 2.38}, "O1": {"Vzz_1e21_V_per_m2": 4.34, "asymmetry": 0.37, "Vzz_axis": "at 86° to its shortest bond (to Zr)", "isotope": "17O", "quadrupole_coupling_size_MHz": 2.68, "highest_NQR_line_MHz": 0.785}, "O2": {"Vzz_1e21_V_per_m2": -1.67, "asymmetry": 0.1, "Vzz_axis": "towards a neighbouring Zr", "isotope": "17O", "quadrupole_coupling_size_MHz": 1.03, "highest_NQR_line_MHz": 0.309}, "O3": {"Vzz_1e21_V_per_m2": 3.55, "asymmetry": 0.75, "Vzz_axis": "at 87° to its shortest bond (to Zr)", "isotope": "17O", "quadrupole_coupling_size_MHz": 2.2, "highest_NQR_line_MHz": 0.607}}}, "ground_state": {"method": "r²SCAN", "program": "dft", "energy_above_hull_meV_per_atom": 108, "magnetic_order": "ferromagnetic"}, "notes_on_the_results": {"notes": ["By Löwdin's projections, O1's p orbital along the axis of Vzz holds 1.58 electrons, and the two across it 1.68 each on average; O2's p orbital along the axis of Vzz holds 1.66 electrons, and the two across it 1.65 each on average; O3's p orbital along the axis of Vzz holds 1.59 electrons, and the two across it 1.68 each on average. These counts move charge from anions to cations, so they compare only between sites with like neighbours, and to about 0.03 electron. In our tests an imbalance of under 0.2 electron followed the gradient poorly.", "At Sr, Y and Zr, a coarser mesh of k-points may change the gradient by up to a quarter, or by 0.04 × 10²¹ V/m² where it is small.", "The remaining notes are on the crystal's structure and ground state.", "The crystal's carriers and moments are those of holes in its anions' p bands. A functional without exact exchange spreads such holes too far, and so can a hybrid on the same symmetric structure. A real crystal would probably trap them, on single anions or in bonds between two, and not be a magnetic metal."]}, "run_times": {"this_property": ["r²SCAN single point with electric field gradients, 2 runs (20 atoms, spin-polarised): 50 s (294 k-points) and 93 s (640 k-points) on 16 vCPUs (AMD EPYC).", "r²SCAN single point (20 atoms, 294 k-points, spin-polarised): 62 s on 16 vCPUs (AMD EPYC).", "Together these used 55 vCPU-minutes."]}}